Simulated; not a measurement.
{"formula": "EuMg2OsH8", "space_group": "P-3m1", "property": "magnetic ordering temperature, exchange couplings and magnons", "method": {"name": "r²SCAN+U (U = 5.4 eV on Eu) linear response, with a classical Monte Carlo", "program": "The DFT code and UppASD 6.0.2", "known_error": "It gave 0.5 to 2.9 times the measured one, and came within a quarter for none."}, "notes": ["The spins are turned slightly, with all the electrons free to relax, and the energy is mapped on E = −Σ J e·e over pairs of unit vectors, so a positive J favours parallel spins.", "The Curie–Weiss temperature is much rougher than an ordering temperature, and can have the wrong sign where couplings compete.", "A coupling's neighbours are the number of such pairs that an atom of its first site has, on average.", "With the same couplings, quantum spins S would have mean-field and Curie–Weiss temperatures (S + 1)/S times as large as these classical ones.", "The model leaves out the spins' dipolar energy, which matters where they order at a few kelvin.", "With a U the couplings and magnons may still be too strong. Classical spins order too low, which can hide that in the temperature.", "The values leave out spin–orbit coupling.", "The remaining notes are on the crystal's structure and ground state.", "r²SCAN can make the volume of a compound of divalent Eu 5% too small.", "r²SCAN puts europium's filled 4f states too high, so the real gap may be much wider than r²SCAN's.", "With spin–orbit coupling a gap in r²SCAN is usually too narrow, so it needn't be nearer the real one than the gap without.", "r²SCAN can choose the wrong magnetic order, or give one to a crystal that really has none."], "values": {"curie_temperature_K": 2.8, "mean_field_temperature_K": 3.8, "curie_weiss_temperature_K": 3.8, "model_keeps_the_order": true, "magnon_bandwidth_meV": 0.49, "spin_wave_stiffness_meV_Å2": 1.3, "exchange_stiffness_pJ_per_m": 0.03, "mean_spins_with_what_they_induce_μB": {"Eu": 7.0}, "chief_couplings": [{"pair": "Eu–Eu", "distance_Å": 4.61, "neighbours": 6, "J_meV": 0.08}, {"pair": "Eu–Eu", "distance_Å": 6.58, "neighbours": 2, "J_meV": 0.24}]}, "structure": {"cell": {"a": 4.608, "c": 6.58}, "sites": [["Eu", "1a", 0, 0, 0], ["Mg", "2d", "1/3", "2/3", 0.3689], ["Os", "1b", 0, 0, 0.5], ["H", "2d", "1/3", "2/3", 0.0779], ["H", "6i", 0.1678, 0.8322, 0.6574]], "relaxed_in": "r²SCAN", "starting_structure": "a calculated one from the Alexandria database"}, "ground_state": {"method": "r²SCAN", "program": "dft", "energy_above_hull_meV_per_atom": 0, "magnetic_order": "ferromagnetic"}, "notes_on_the_results": {"notes": ["Europium's couplings are weak, so they can be sensitive to the PAW data, to the U, and to the orbitals on which that acts, which here are orthogonalised pseudo-atomic ones.", "In this calculation it is an insulator.", "All of one atom's couplings add up to: Eu +0.99 meV. The model fades them out between 7 and 14 Å, and each sum is of the faded ones, though the chief couplings are given whole.", "In the model this order is stable against every small turn, so no spiral, canting or other order lies lower.", "The magnons are from linear spin-wave theory without anisotropy. Their stiffness is the geometric mean of three principal values that run from 0.81 to 3.2 meV Å².", "The response is on a k-mesh of 240 points, with a smearing of 0.05 eV."]}, "run_times": {"this_property": ["r²SCAN+U single point (12 atoms, 144 k-points, spin-polarised, light settings): 12 s on 4 vCPUs (Intel Xeon).", "r²SCAN+U single point with exchange couplings (12 atoms, 240 k-points, spin-polarised): 2.8 min on 4 vCPUs (Intel Xeon).", "UppASD, classical Heisenberg Monte Carlo temperature scan with the model's ground state and spin waves (1 spin and 56 couplings per cell, supercells of some thousands of spins): 1.7 min on 2 vCPUs (AMD EPYC).", "Together these used 16 vCPU-minutes."]}}